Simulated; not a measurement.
{"formula": "La2RuGe3", "space_group": "Fmmm", "property": "orbital make-up of the electronic states", "method": {"name": "r²SCAN, with Löwdin's projections of the states", "program": "our DFT code", "known_error": "In our tests on 61 crystals, our DFT code and VASP agreed within 0.05 eV on a centre and 1 point on a share nine times in ten, but another choice of orbitals often changes a share by 10 to 60% of itself, and typically moves a centre by 0.1 eV, or by 0.3 for an early metal's d and 0.7 for a metal's p."}, "notes": ["Our DFT code projects the states on free atoms' orbitals, made orthogonal by Löwdin's method, and our own script averages over energy, so counts and shares are approximate.", "A shell's centre is the mean energy of the middle 80% of its filled states, over all its element's atoms, and its marks are the means around their 10% and 90% points. Its count includes its share of the bonds, so a formally empty shell has one too.", "Energies are from the Fermi level, and states are counted down to −12 eV, or −17 for La 5d, Ge 4s and Ge 4p. A shell may have gaps between its marks, so its centre is a mean and needn't be a level. Weight in a distant band can pull a mark far out, and the centre too.", "Densities of states are of both spins, and are converged to about 5%, except beside narrow peaks and in dips. Those at the Fermi level are averaged over about 0.1 eV, so beside a steep edge they take in its tail.", "The rest of the states lies in shells that aren't named, such as most elements' outer s, or in no orbital, as between the atoms. Most metals' empty p shells aren't projected on, so their neighbours' counts and shares take in part of that weight.", "The d shell of La is wide enough to take in part of the neighbours' states, so its weight in the filled states and at the Fermi level can be too high.", "The f shell of La is empty in the free atom, so its count is mixed in from other states, and its weight in the filled states and at the Fermi level depends much on the projection."], "values": {"filled_shells": {"La 5d": {"electrons_per_atom": 2.0, "centre_eV": -2.26, "lower_mark_eV": -7.6, "upper_mark_eV": -0.3}, "La 4f": {"electrons_per_atom": 0.2, "centre_eV": -1.34, "lower_mark_eV": -4.5, "upper_mark_eV": -0.2}, "Ru 4d": {"electrons_per_atom": 7.5, "centre_eV": -1.71, "lower_mark_eV": -3.6, "upper_mark_eV": -0.5}, "Ge 4s": {"electrons_per_atom": 1.3, "centre_eV": -8.67, "lower_mark_eV": -10.6, "upper_mark_eV": -4.3}, "Ge 4p": {"electrons_per_atom": 2.8, "centre_eV": -2.85, "lower_mark_eV": -6.9, "upper_mark_eV": -0.6}}, "states_at_the_fermi_level_per_eV_per_atom": 0.65, "mean_states_per_eV_per_atom_in_ranges_from_the_fermi_level": {"−1.5 to 0 eV": 0.87, "−0.3 to 0 eV": 0.74, "0 to 0.3 eV": 0.52, "0 to 1.5 eV": 0.44}, "shares_at_the_fermi_level_percent": {"La 5d": 30, "Ru 4d": 30, "Ge 4p": 28, "La 4f": 5, "Ge 4s": 1, "the rest": 6}, "states_at_the_fermi_level_per_eV_per_atom_of_its_element": {"La 5d": 0.6, "La 4f": 0.089, "Ru 4d": 1.17, "Ge 4s": 0.012, "Ge 4p": 0.37}}, "structure": {"cell": {"a": 8.688, "b": 8.605, "c": 14.791}, "sites": [["La", "8f", 0.25, 0.25, 0.25], ["La", "8g", 0.2416, 0, 0], ["Ru", "8i", 0, 0, 0.1662], ["Ge", "8i", 0, 0, 0.3301], ["Ge", "16m", 0, 0.2462, 0.0852]], "relaxed_in": "r²SCAN", "starting_structure": "a calculated one from the Alexandria database"}, "ground_state": {"method": "r²SCAN", "program": "our DFT code", "energy_above_hull_meV_per_atom": 67, "magnetic_order": "none"}, "notes_on_the_results": {"notes": ["Within 1.5 eV of the Fermi level the density of states, per eV and atom and averaged over about 0.1 eV, is highest (1.15) at −1.10 eV. It stays above half of that from −1.73 to +0.13 eV, which reaches beyond those 1.5 eV. Within 1.5 eV of the Fermi level it is lowest (0.30) at +1.05 eV."]}, "run_times": {"this_property": ["Our DFT code, r²SCAN single point with density of states (12 atoms, 7×7×7 k-mesh, 12×12×12 k-mesh for the density of states): 51 s on 16 vCPUs (AMD EPYC)."]}}